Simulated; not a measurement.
{"formula": "Ge2TeS", "space_group": "P2_1/m", "property": "electric field gradients and quadrupole couplings", "method": {"name": "r²SCAN", "program": "dft", "known_error": "In our tests on 74 crystals, 83 quadrupole couplings of various elements lay typically 10% from the measured ones, and within 25% four times in five, though small ones can be far off."}, "notes": ["The gradients are for atoms at rest. Vzz is the tensor's principal value of largest size. A coupling is the size of eQVzz/h, for the isotope's tabulated quadrupole moment Q (Stone, IAEA, INDC(NDS)-0833, 2021). A site's number counts its element's sites in the structure's order.", "Spin–orbit coupling is left out, which can move the gradients at and beside Te. In our tests it moved some heavy elements' by next to nothing, and Bi's in Bi₂Se₃ by over half."], "caution": "Some of these results are doubtful; see the notes after them.", "structure": {"cell": {"a": 5.981, "b": 4.016, "c": 8.498, "beta": 98.33}, "sites": [["Ge", "2e", 0.226, 0.25, 0.4589], ["Ge", "2e", 0.2253, 0.25, 0.9159], ["Te", "2e", 0.7213, 0.25, 0.8564], ["S", "2e", 0.8316, 0.25, 0.3676]], "relaxed_in": "r²SCAN", "starting_structure": "a calculated one from the Alexandria database"}, "values": {"sites": {"Ge1": {"Vzz_1e21_V_per_m2": -10.5, "asymmetry": 0.07, "isotope": "73Ge", "quadrupole_coupling_size_MHz": 49.8, "highest_NQR_line_MHz": 8.3}, "Ge2": {"Vzz_1e21_V_per_m2": 1.95, "asymmetry": 0.4, "isotope": "73Ge", "quadrupole_coupling_size_MHz": 9.24, "highest_NQR_line_MHz": 1.52}, "Te": {"Vzz_1e21_V_per_m2": 1.03, "asymmetry": 0.15}, "S": {"Vzz_1e21_V_per_m2": -3.45, "asymmetry": 0.86, "Vzz_axis": "along c", "isotope": "33S", "quadrupole_coupling_size_MHz": 5.79, "highest_NQR_line_MHz": 3.23}}}, "ground_state": {"method": "r²SCAN", "program": "dft", "energy_above_hull_meV_per_atom": 106, "magnetic_order": "none"}, "notes_on_the_results": {"notes": ["By Löwdin's projections, S's p orbital along the axis of Vzz holds 1.57 electrons, and the two across it 1.45 each on average. These counts move charge from anions to cations, so they compare only between sites with like neighbours, and to about 0.03 electron. In our tests an imbalance of under 0.2 electron followed the gradient poorly.", "Where the asymmetry is near 1, Vzz's sign and axis say little.", "The remaining notes are on the crystal's structure and ground state.", "Without spin–orbit coupling, a narrow gap in r²SCAN of a compound of Sb, Te, Hg or Tl can be too wide as well as too narrow."]}, "run_times": {"this_property": ["r²SCAN single point with electric field gradients (8 atoms, 200 k-points): 13 s on 4 vCPUs (Intel Xeon).", "r²SCAN single point (8 atoms, 200 k-points): 10 s on 4 vCPUs (AMD EPYC).", "Together these used 92 vCPU-seconds."]}}